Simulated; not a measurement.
{"formula": "Sr4OBr6", "space_group": "P6_3mc", "property": "effective masses", "method": {"name": "r²SCAN+rVV10 without spin–orbit coupling or phonons, as the bare bands' conductivity masses, averaged over each edge's carriers at 300 K", "program": "The DFT code and BoltzTraP2 26.3.1", "known_error": "We have no test on bands as narrow as its holes', whose masses depend strongly on the functional, and whose real carriers often hop as small polarons, while in our tests the electrons' masses of 12 semiconductors were 8% off HSE06's."}, "notes": ["A carrier's mass is the harmonic mean over directions.", "The distance to the next band is the least at one k-point, among the states within 0.1 eV of the edge.", "The remaining notes are on the crystal's structure and ground state.", "The gap of a halide in r²SCAN+rVV10 is typically 25 to 35% too narrow, by our tests."], "caution": "Some of these results are doubtful; see the notes after them.", "structure": {"cell": {"a": 9.835, "c": 7.522}, "sites": [["Sr", "2b", "1/3", "2/3", 0], ["Sr", "6c", 0.2002, 0.7998, 0.4135], ["O", "2b", "1/3", "2/3", 0.3138], ["Br", "6c", 0.1372, 0.8628, 0.027], ["Br", "6c", 0.4665, 0.5335, 0.7096]], "relaxed_in": "r²SCAN+rVV10", "starting_structure": "a calculated one from the Materials Project"}, "values": {"electron_mass_mₑ": 0.32, "electron_masses_by_direction_mₑ": {"in the ab plane": 0.32, "along c": 0.31}, "electron_density_of_states_mass_mₑ": 0.31, "effective_density_of_conduction_states_at_300_K_per_cm3": 4.4e+18, "conduction_bottom_at": "Γ", "distance_to_the_next_conduction_band_eV": 0.61, "hole_mass_mₑ": 6.5, "hole_masses_by_direction_mₑ": {"in the ab plane": 5.4, "along c": 11}, "hole_density_of_states_mass_mₑ": 8.7, "effective_density_of_valence_states_at_300_K_per_cm3": 6.5e+20, "valence_top_at": "M", "distance_to_the_next_valence_band_eV": 0.0}, "ground_state": {"method": "r²SCAN+rVV10", "program": "dft", "energy_above_hull_meV_per_atom": 0, "magnetic_order": "none"}, "notes_on_the_results": {"notes": ["With spin–orbit coupling the valence top is at Γ, so the holes' masses may differ from these."]}, "run_times": {"this_property": ["r²SCAN+rVV10 single point with band energies, 5 runs (22 atoms, 3×3×3 k-mesh): from 17 s (bands at 20 k-points) to 74 s (bands at 320 k-points) on 16 vCPUs (AMD EPYC), summing to 3.8 min.", "BoltzTraP2, band interpolation and Boltzmann transport (22 atoms, 11 bands, 163 irreducible k-points): 4 s on 4 vCPUs (AMD EPYC).", "Together these used 62 vCPU-minutes."]}}